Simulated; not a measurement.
{"formula": "YbS", "space_group": "Fm-3m", "property": "relaxed structure and ground state", "method": {"name": "PBE", "program": "dft", "in_general": "The crystal is relaxed with density functional theory in a plane-wave PAW code, using PBE, a GGA functional, with spin. DFT starts from a learned potential's guess (PET-MAD or PET-OMat) where that lies near the starting structure, and from the starting structure too where the guess goes far. A few collinear magnetic orders are tried wherever a moment survives, and the relaxation keeps the starting symmetry unless such an order lowers it. All this is at 0 K, for perfectly ordered crystals, without zero-point energy, spin–orbit coupling, a Hubbard U or long-range dispersion forces."}, "caution": "Some of these results are doubtful; see the notes after them.", "structure": {"cell": {"a": 5.582}, "sites": [["Yb", "4a", 0, 0, 0], ["S", "4b", 0.5, 0.5, 0.5]], "relaxed_in": "PBE", "starting_structure": "a measured one from the Crystallography Open Database", "before_relaxation": {"space_group": "Fm-3m", "cell": {"a": 5.677}, "sites": [["Yb", "4a", 0, 0, 0], ["S", "4b", 0.5, 0.5, 0.5]]}}, "values": {"volume_Å3_per_atom": 21.74, "density_g_per_cm3": 7.83, "formation_energy_eV_per_atom": -2.119, "band_gap_eV": 0.0, "magnetic_order": "none"}, "measured": ["Measured at an unlisted temperature: a = 5.677 Å (Valence Instab. Relat. Narrow-Band Phenom., Proc. Int. Conf., page 61, 1977; COD 1538573). The relaxed volume is 4.9% smaller."], "notes_on_the_results": {"notes": ["Relaxed YbS: space group Fm-3m, 2 atoms in the primitive cell, 21.74 Å³ per atom, 7.83 g/cm³", "Neighbours: Yb has 6 S at 2.79 Å [YbS₆ octahedron]. S has 6 Yb at 2.79 Å. The shortest Yb–Yb distance is 3.95 Å.", "Formation energy: −2.119 eV per atom, from fcc Yb (space group Fm-3m) and orthorhombic S₈ (space group Fddd).", "Magnetism: no moments. No lower state came from starting with parallel spins.", "Band gap (PBE): none, as the valence and conduction bands overlap, by at least 0.14 eV. The density of states at the Fermi level, averaged over about 0.1 eV, is 0.55 per eV per atom. But PBE puts ytterbium's filled 4f states too high, which often closes a gap. The electrons here nearly fill whole bands, so the real crystal may well be a semiconductor."], "on_the_method": {"caveats": ["The density of states at the Fermi level, averaged over about 0.1 eV, is 0.55 per eV per atom. But PBE puts ytterbium's filled 4f states too high, which often closes a gap."]}}, "run_times": {"this_calculation": ["PBE single point, 4 runs (2 atoms): from 1 s (11×11×11 k-mesh, light settings) to 3 s (11×11×11 k-mesh, spin-polarised, light settings) on 4 vCPUs (Intel Xeon), summing to 8 s.", "PBE relaxation, 2 runs (2 atoms): 5 s (12×12×12 k-mesh, 5 steps) and 6 s (17×17×17 k-mesh, 4 steps) on 4 vCPUs (Intel Xeon).", "PBE single point with band energies (2 atoms, 1,024 k-points, bands at 177 k-points): 4 s on 4 vCPUs (Intel Xeon).", "Together these used 92 vCPU-seconds."]}}